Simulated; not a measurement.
{"formula": "C6H6ClNO2", "space_group": "P2_1/m", "property": "Bader charges", "method": {"name": "r²SCAN+rVV10, with Bader's analysis of the density", "program": "our DFT code", "known_error": "In our tests on over 100 crystals, our DFT code's and VASP's mean charges of an element differed by 0.01 e in the median, and by about 0.3 e at most, in perchlorates, where our DFT code's match a calculation with all the electrons."}, "notes": ["Sites are numbered by element in the order of the structure's list, and are given only where an element's atoms differ by 0.05 e or more.", "A Bader charge is not an oxidation state: in a salt it's usually smaller, and in an alloy it also counts how the atoms share the space.", "Our own script averages the atoms' charges, and gives any maximum of the density on a bond between two like atoms of a non-metal or metalloid to those atoms.", "The remaining notes are on the crystal's structure and ground state.", "In a crystal of molecules, the gap in r²SCAN+rVV10 was typically 35 to 45% narrower than by G₀W₀ in our tests."], "structure": {"cell": {"a": 7.116, "b": 6.402, "c": 7.456, "beta": 99.59}, "sites": [["C", "2e", 0.0273, 0.25, 0.2631], ["C", "2e", 0.6359, 0.25, 0.2161], ["C", "2e", 0.6415, 0.25, 0.552], ["C", "2e", 0.7387, 0.25, 0.3907], ["C", "2e", 0.9181, 0.25, 0.0917], ["C", "2e", 0.9373, 0.25, 0.4145], ["H", "2e", 0.1809, 0.25, 0.277], ["H", "2e", 0.3987, 0.25, 0.6308], ["H", "2e", 0.4822, 0.25, 0.183], ["H", "2e", 0.6495, 0.25, 0.9455], ["H", "2e", 0.9777, 0.25, 0.9671], ["H", "2e", 1.0186, 0.25, 0.5517], ["O", "2e", 0.4538, 0.25, 0.5121], ["O", "2e", 0.7314, 0.25, 0.7063], ["N", "2e", 0.7279, 0.25, 0.0746], ["Cl", "2e", 0.2933, 0.25, 0.8457]], "relaxed_in": "r²SCAN+rVV10", "starting_structure": "a measured one from the Crystallography Open Database"}, "values": {"mean_charges_e": {"C": 0.47, "H": 0.29, "O": -1.23, "N": -1.35, "Cl": -0.77}, "charges_of_unlike_sites_e": {"C1": 0.04, "C2": 0.55, "C3": 1.71, "C4": 0.04, "C5": 0.5, "C6": -0.02, "H1": 0.12, "H2": 0.62, "H3": 0.16, "H4": 0.53, "H5": 0.19, "H6": 0.15}, "mean_basin_volumes_Å3": {"C": 9.6, "H": 4.5, "O": 17.7, "N": 12.7, "Cl": 33.8}}, "ground_state": {"method": "r²SCAN+rVV10", "program": "our DFT code", "energy_above_hull_meV_per_atom": 196, "magnetic_order": "none"}, "notes_on_the_results": {"notes": ["The remaining notes are on the crystal's structure and ground state.", "Its volume ends 5% smaller than in the measured structure from which it began. The calculation leaves out thermal and zero-point expansion."]}, "run_times": {"this_property": ["Our DFT code, r²SCAN+rVV10 single point with Bader charges (32 atoms, 120 k-points): 12 s on 16 vCPUs (AMD EPYC)."]}}